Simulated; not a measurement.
{"material": "amorphous Sc₀.₆Sn₀.₄O₁.₇ on GaAs", "family": "amorphous insulators on silicon, germanium and other cubic channels", "design": {"channel": "GaAs", "host": "Sc", "guest": "Sn", "share": 0.4, "nitrogen": 0}, "what": "one periodic stack of amorphous Sc₀.₆Sn₀.₄O₁.₇ and GaAs(001), with two interfaces", "formula": "Ga48Sc30Sn20As40O97", "method": "A stack is periodic, with two abrupt interfaces on GaAs(001), and has no native oxide, interlayer, hydrogen or fixed charge. Both of the channel's faces end in Ga. The insulator has just enough extra anions to take the electrons of the faces' cut bonds. The insulator was melted and quenched between the faces by the learned potential PET-MAD, with every mass set to 25 u, under restraints that keep the channel whole, its back bonds free of anions, the anions apart and the film unpolarised. Then r²SCAN relaxed it for up to about eight steps at one k-point, with the channel's inner planes held, and lined up the two sides by the potentials at their atoms. The insulator's edges are medians over 6 cells of the glass alone, which PET-MAD quenched and r²SCAN relaxed. They are from PBE0 with 1/ε∞ of exact exchange, in one snapshot of PET-MAD's zero-point and 300 K vibrations. The channel's edges are HSE06's at r²SCAN's lattice, with the valence edge raised as spin–orbit coupling raises r²SCAN's. The code is our DFT code, but for the channel's lattice and spin–orbit shift and the glass's ε∞, which are VASP's.", "check_against_measurements": {"summary": "This method failed its check, against internal photoemission from one group on 12 channels and photoemission from seven groups on silicon. Between channels, a change in the insulator's conduction edge over the channel's valence edge was 0.68 eV off (root mean square), where 0.5 was allowed and predicting no change gives 0.70. A change of insulator was 0.69 eV off for electrons, against 0.64, and 0.87 for holes, against 0.92. Without silica, both were about twice as far off as predicting no change. Against internal photoemission, the conduction edges of insulators other than silica lay 0.5 eV too low on silicon, on average, and 0.5 eV too high on germanium. Barriers for holes were 0.7 eV too high on average, and Al₂O₃'s and HfO₂'s on silicon 0.9 to 2.3 eV too high. Nine of the alloy channels weren't compared, SiGe among them. The channel's gap, which the barrier for electrons subtracts, is unchecked, as are the density, the permittivity and the bonds.", "properties": {}}, "caveats": ["The potential feels no long-range field, and it sets where the ions near the interface end up, and so the interface's dipole. Melting eight pairs again in r²SCAN moved their mean barriers by up to 0.7 eV, and the standard errors leave that out.", "A stack has a gap if r²SCAN gives it over 0.3 eV at its one k-point. The others are averaged in, and the mean is unsound if they are the majority.", "By our own rule, a cell is partly crystallised if its cations' strongest Bragg peak is over half a perfect crystal's. Glassy ones have 0.15 to 0.4 of it, and some lie between.", "The hybrid's gaps of these glasses can miss those of real films by about 2 eV either way. Silica's is 9.9 eV against a measured 8.9 (Afanas'ev and Stesmans, 2000)."], "this_stack": {"electron_barrier_ev": null, "hole_barrier_ev": null, "r2scan_gap_at_one_k_point_ev": 0.156}, "mean_of_all_stacks": {"electron_barrier_ev": null, "hole_barrier_ev": null, "percent_with_a_gap": 30.0}, "partly_crystallised": false, "strongest_bragg_peak_of_the_cations": 0.345, "mean_atom_of_the_channel_faces": {"bonds_to_insulator_anions": 2.188, "bonds_to_insulator_cations": 0.062, "bonds_along_the_face": 0.0, "share_with_under_four_bonds": 0.0}, "largest_force_left_ev_angstrom": 0.076, "quench_ps": 13.8, "structure_from_learned_potential": {"lattice_angstrom": [[11.336, 0.0, 0.0], [0.0, 11.336, 0.0], [0.0, 0.0, 31.426]], "sites_fractional": [["Ga", 0.0073, 0.0178, 0.4529], ["Ga", 0.2136, 0.2314, 0.4552], ["Ga", 0.9964, 0.4991, 0.4442], ["Ga", 0.187, 0.7397, 0.4651], ["Ga", 0.5078, 0.9996, 0.4406], ["Ga", 0.6902, 0.2145, 0.4575], ["Ga", 0.5146, 0.5283, 0.457], ["Ga", 0.7529, 0.7151, 0.4563], ["As", 0.1201, 0.3646, 0.4038], ["As", 0.3626, 0.1264, 0.4065], ["As", 0.1203, 0.8756, 0.4077], ["As", 0.3675, 0.6358, 0.4118], ["As", 0.6092, 0.3707, 0.4096], ["As", 0.8604, 0.1299, 0.4111], ["As", 0.6358, 0.8579, 0.4074], ["As", 0.8729, 0.623, 0.4014], ["Ga", 0.9904, 0.2447, 0.3612], ["Ga", 0.2475, 0.9971, 0.3611], ["Ga", 0.9997, 0.7527, 0.3601], ["Ga", 0.2564, 0.5003, 0.3636], ["Ga", 0.4918, 0.2496, 0.3615], ["Ga", 0.752, 0.9964, 0.3628], ["Ga", 0.4969, 0.7438, 0.3626], ["Ga", 0.7424, 0.4915, 0.3618], ["As", 0.125, 0.125, 0.3156], ["As", 0.375, 0.375, 0.3156], ["As", 0.125, 0.625, 0.3156], ["As", 0.375, 0.875, 0.3156], ["As", 0.625, 0.125, 0.3156], ["As", 0.875, 0.375, 0.3156], ["As", 0.625, 0.625, 0.3156], ["As", 0.875, 0.875, 0.3156], ["Ga", 0.0, 0.0, 0.2706], ["Ga", 0.25, 0.25, 0.2706], ["Ga", 0.0, 0.5, 0.2706], ["Ga", 0.25, 0.75, 0.2706], ["Ga", 0.5, 0.0, 0.2706], ["Ga", 0.75, 0.25, 0.2706], ["Ga", 0.5, 0.5, 0.2706], ["Ga", 0.75, 0.75, 0.2706], ["As", 0.125, 0.375, 0.2255], ["As", 0.375, 0.125, 0.2255], ["As", 0.125, 0.875, 0.2255], ["As", 0.375, 0.625, 0.2255], ["As", 0.625, 0.375, 0.2255], ["As", 0.875, 0.125, 0.2255], ["As", 0.625, 0.875, 0.2255], ["As", 0.875, 0.625, 0.2255], ["Ga", 0.0, 0.25, 0.1804], ["Ga", 0.25, 0.0, 0.1804], ["Ga", 0.0, 0.75, 0.1804], ["Ga", 0.25, 0.5, 0.1804], ["Ga", 0.5, 0.25, 0.1804], ["Ga", 0.75, 0.0, 0.1804], ["Ga", 0.5, 0.75, 0.1804], ["Ga", 0.75, 0.5, 0.1804], ["As", 0.125, 0.125, 0.1353], ["As", 0.375, 0.375, 0.1353], ["As", 0.125, 0.625, 0.1353], ["As", 0.375, 0.875, 0.1353], ["As", 0.625, 0.125, 0.1353], ["As", 0.875, 0.375, 0.1353], ["As", 0.625, 0.625, 0.1353], ["As", 0.875, 0.875, 0.1353], ["Ga", 0.0004, 0.0006, 0.09], ["Ga", 0.239, 0.2613, 0.0913], ["Ga", 0.005, 0.498, 0.0892], ["Ga", 0.2447, 0.7537, 0.0886], ["Ga", 0.5001, 0.003, 0.0883], ["Ga", 0.7512, 0.2458, 0.0901], ["Ga", 0.509, 0.4967, 0.0894], ["Ga", 0.7465, 0.7506, 0.0896], ["As", 0.146, 0.3992, 0.0442], ["As", 0.3651, 0.1345, 0.0482], ["As", 0.1239, 0.8829, 0.0424], ["As", 0.3907, 0.6377, 0.0484], ["As", 0.6357, 0.3683, 0.0432], ["As", 0.8791, 0.1252, 0.0445], ["As", 0.6404, 0.8884, 0.041], ["As", 0.8726, 0.6248, 0.0474], ["Ga", 0.007, 0.272, 0.0097], ["Ga", 0.2145, 0.0477, 0.0014], ["Ga", 0.9929, 0.7505, 0.0015], ["Ga", 0.413, 0.5353, 0.9823], ["Ga", 0.4898, 0.2514, 0.0018], ["Ga", 0.797, 0.9791, 0.9933], ["Ga", 0.5041, 0.7705, 0.0003], ["Ga", 0.7912, 0.4731, 0.9998], ["O", 0.7573, 0.0022, 0.7437], ["Sc", 0.4715, 0.9591, 0.8295], ["O", 0.0422, 0.3857, 0.7233], ["Sc", 0.0866, 0.906, 0.6851], ["O", 0.7479, 0.3639, 0.6578], ["O", 0.6368, 0.4575, 0.5635], ["O", 0.9975, 0.1991, 0.7856], ["O", 0.1801, 0.4587, 0.5585], ["O", 0.7573, 0.5255, 0.9465], ["O", 0.9187, 0.8621, 0.6692], ["Sc", 0.8945, 0.1169, 0.7396], ["O", 0.279, 0.2825, 0.8095], ["Sc", 0.541, 0.3326, 0.9133], ["O", 0.2432, 0.5643, 0.703], ["O", 0.2703, 0.0444, 0.9462], ["O", 0.7253, 0.2362, 0.7355], ["O", 0.0483, 0.6989, 0.566], ["O", 0.9759, 0.5623, 0.9033], ["Sc", 0.6668, 0.436, 0.8263], ["O", 0.3183, 0.6027, 0.9433], ["O", 0.5237, 0.8344, 0.7887], ["O", 0.5508, 0.6352, 0.9695], ["Sc", 0.9677, 0.1109, 0.8451], ["Sn", 0.1477, 0.1537, 0.9159], ["O", 0.4412, 0.5059, 0.5095], ["Sc", 0.5834, 0.6867, 0.6777], ["Sc", 0.5961, 0.3853, 0.7315], ["Sn", 0.3978, 0.8605, 0.741], ["O", 0.134, 0.7564, 0.8077], ["O", 0.6252, 0.8528, 0.6446], ["O", 0.5617, 0.5707, 0.63], ["O", 0.0987, 0.1582, 0.9807], ["O", 0.0743, 0.6088, 0.6442], ["O", 0.4233, 0.3874, 0.5822], ["O", 0.8587, 0.4943, 0.5705], ["O", 0.1179, 0.5852, 0.4686], ["Sn", 0.8902, 0.6445, 0.8571], ["O", 0.3739, 0.0889, 0.6381], ["O", 0.0375, 0.0031, 0.8999], ["Sc", 0.7462, 0.6132, 0.7547], ["O", 0.3239, 0.9303, 0.5651], ["O", 0.9227, 0.9962, 0.5045], ["O", 0.0869, 0.6322, 0.9844], ["O", 0.6891, 0.3025, 0.5092], ["Sn", 0.954, 0.8289, 0.5368], ["O", 0.8314, 0.8879, 0.5774], ["O", 0.2664, 0.3275, 0.4976], ["Sc", 0.7175, 0.1449, 0.8882], ["O", 0.341, 0.9016, 0.8743], ["O", 0.4197, 0.9217, 0.4805], ["O", 0.7568, 0.4338, 0.765], ["O", 0.7084, 0.2877, 0.9272], ["Sn", 0.1264, 0.4582, 0.6744], ["O", 0.9085, 0.3689, 0.9779], ["O", 0.073, 0.9513, 0.5736], ["O", 0.5451, 0.0458, 0.8787], ["O", 0.0541, 0.7301, 0.7278], ["O", 0.7748, 0.7402, 0.8954], ["Sn", 0.6082, 0.1047, 0.7338], ["O", 0.1796, 0.4372, 0.8997], ["O", 0.2854, 0.6906, 0.5104], ["O", 0.3481, 0.6101, 0.8535], ["O", 0.0085, 0.9789, 0.7395], ["Sc", 0.2227, 0.0054, 0.6098], ["O", 0.8231, 0.0159, 0.8547], ["O", 0.4993, 0.9857, 0.7074], ["O", 0.808, 0.4872, 0.8587], ["Sn", 0.3294, 0.195, 0.6855], ["O", 0.1083, 0.8392, 0.503], ["Sn", 0.3641, 0.7377, 0.9035], ["Sc", 0.0311, 0.5312, 0.5836], ["Sc", 0.7308, 0.5085, 0.6192], ["O", 0.5782, 0.9585, 0.5749], ["O", 0.2346, 0.9082, 0.7213], ["Sc", 0.216, 0.7814, 0.5582], ["O", 0.7805, 0.6752, 0.627], ["O", 0.4319, 0.8468, 0.9556], ["O", 0.9162, 0.1722, 0.5929], ["Sc", 0.0549, 0.2156, 0.6369], ["Sn", 0.6438, 0.6285, 0.9134], ["O", 0.9123, 0.1982, 0.681], ["Sn", 0.6874, 0.8008, 0.5866], ["Sn", 0.768, 0.4718, 0.5163], ["O", 0.0816, 0.9846, 0.8167], ["O", 0.1541, 0.1769, 0.5793], ["O", 0.6384, 0.604, 0.8071], ["O", 0.8588, 0.5481, 0.701], ["Sn", 0.4574, 0.0021, 0.5327], ["O", 0.2242, 0.1858, 0.7351], ["O", 0.5105, 0.1597, 0.955], ["O", 0.3977, 0.3148, 0.8758], ["O", 0.3318, 0.9746, 0.7901], ["Sn", 0.021, 0.0975, 0.5445], ["Sc", 0.8532, 0.3861, 0.9124], ["Sc", 0.1372, 0.3143, 0.7728], ["O", 0.3501, 0.7002, 0.7683], ["O", 0.0181, 0.3895, 0.6301], ["Sn", 0.7786, 0.2014, 0.6347], ["Sc", 0.2796, 0.4435, 0.8509], ["Sc", 0.7596, 0.9028, 0.6886], ["O", 0.5923, 0.0973, 0.4779], ["O", 0.6683, 0.5769, 0.4761], ["Sc", 0.4834, 0.6722, 0.8152], ["O", 0.6923, 0.0726, 0.6663], ["O", 0.5248, 0.1089, 0.7912], ["Sc", 0.5435, 0.0175, 0.6352], ["Sc", 0.1809, 0.0307, 0.7655], ["O", 0.531, 0.7384, 0.8798], ["O", 0.6194, 0.2679, 0.8515], ["O", 0.514, 0.389, 0.7868], ["O", 0.1702, 0.4875, 0.7941], ["Sn", 0.1863, 0.6395, 0.7619], ["Sn", 0.5579, 0.2918, 0.5554], ["O", 0.2272, 0.3135, 0.655], ["O", 0.1984, 0.8398, 0.6354], ["O", 0.7629, 0.0139, 0.9375], ["O", 0.8332, 0.7304, 0.5057], ["O", 0.1828, 0.7476, 0.9053], ["Sc", 0.9912, 0.8274, 0.7825], ["O", 0.9071, 0.4237, 0.484], ["O", 0.9004, 0.8578, 0.9702], ["O", 0.7271, 0.7503, 0.7138], ["O", 0.1297, 0.0689, 0.6603], ["O", 0.4475, 0.3847, 0.9695], ["O", 0.5746, 0.4895, 0.885], ["O", 0.4216, 0.7569, 0.687], ["O", 0.1016, 0.1322, 0.4844], ["Sc", 0.9226, 0.6851, 0.671], ["Sc", 0.4412, 0.0135, 0.928], ["O", 0.425, 0.175, 0.5447], ["Sc", 0.1506, 0.8713, 0.86], ["Sc", 0.2518, 0.515, 0.5039], ["Sc", 0.274, 0.3038, 0.5606], ["O", 0.5784, 0.705, 0.5534], ["Sn", 0.1364, 0.5865, 0.9274], ["Sn", 0.4558, 0.2507, 0.8202], ["Sn", 0.8753, 0.9048, 0.9039], ["Sc", 0.2813, 0.6963, 0.6545], ["O", 0.3314, 0.6522, 0.5961], ["O", 0.8915, 0.234, 0.8802], ["O", 0.9727, 0.8055, 0.863], ["O", 0.6286, 0.1921, 0.6004], ["O", 0.5968, 0.5524, 0.718], ["O", 0.8789, 0.6873, 0.7954], ["Sc", 0.8584, 0.3799, 0.7138], ["O", 0.4898, 0.24, 0.7078], ["Sn", 0.4777, 0.5678, 0.5722]]}, "structure_after_r2scan": {"lattice_angstrom": [[11.336, 0.0, 0.0], [0.0, 11.336, 0.0], [0.0, 0.0, 31.426]], "sites_fractional": [["Ga", 0.0054, 0.0042, 0.4589], ["Ga", 0.2121, 0.2335, 0.4559], ["Ga", 0.9916, 0.4963, 0.4416], ["Ga", 0.1511, 0.751, 0.465], ["Ga", 0.503, 0.9993, 0.4395], ["Ga", 0.6937, 0.2066, 0.458], ["Ga", 0.5161, 0.532, 0.4584], ["Ga", 0.7452, 0.7247, 0.4623], ["As", 0.1176, 0.3623, 0.4031], ["As", 0.3631, 0.1325, 0.407], ["As", 0.1277, 0.8802, 0.4029], ["As", 0.372, 0.6278, 0.4091], ["As", 0.6133, 0.3714, 0.41], ["As", 0.8631, 0.121, 0.4118], ["As", 0.6321, 0.857, 0.4082], ["As", 0.8684, 0.6338, 0.4047], ["Ga", 0.9885, 0.2404, 0.3614], ["Ga", 0.2541, 0.0036, 0.36], ["Ga", 0.0001, 0.7535, 0.3606], ["Ga", 0.2515, 0.4971, 0.363], ["Ga", 0.4938, 0.2517, 0.3619], ["Ga", 0.7499, 0.9937, 0.3632], ["Ga", 0.4971, 0.7445, 0.3622], ["Ga", 0.7445, 0.4965, 0.363], ["As", 0.125, 0.125, 0.3156], ["As", 0.375, 0.375, 0.3156], ["As", 0.125, 0.625, 0.3156], ["As", 0.375, 0.875, 0.3156], ["As", 0.625, 0.125, 0.3156], ["As", 0.875, 0.375, 0.3156], ["As", 0.625, 0.625, 0.3156], ["As", 0.875, 0.875, 0.3156], ["Ga", 0.0, 0.0, 0.2706], ["Ga", 0.25, 0.25, 0.2706], ["Ga", 0.0, 0.5, 0.2706], ["Ga", 0.25, 0.75, 0.2706], ["Ga", 0.5, 0.0, 0.2706], ["Ga", 0.75, 0.25, 0.2706], ["Ga", 0.5, 0.5, 0.2706], ["Ga", 0.75, 0.75, 0.2706], ["As", 0.125, 0.375, 0.2255], ["As", 0.375, 0.125, 0.2255], ["As", 0.125, 0.875, 0.2255], ["As", 0.375, 0.625, 0.2255], ["As", 0.625, 0.375, 0.2255], ["As", 0.875, 0.125, 0.2255], ["As", 0.625, 0.875, 0.2255], ["As", 0.875, 0.625, 0.2255], ["Ga", 0.0, 0.25, 0.1804], ["Ga", 0.25, 0.0, 0.1804], ["Ga", 0.0, 0.75, 0.1804], ["Ga", 0.25, 0.5, 0.1804], ["Ga", 0.5, 0.25, 0.1804], ["Ga", 0.75, 0.0, 0.1804], ["Ga", 0.5, 0.75, 0.1804], ["Ga", 0.75, 0.5, 0.1804], ["As", 0.125, 0.125, 0.1353], ["As", 0.375, 0.375, 0.1353], ["As", 0.125, 0.625, 0.1353], ["As", 0.375, 0.875, 0.1353], ["As", 0.625, 0.125, 0.1353], ["As", 0.875, 0.375, 0.1353], ["As", 0.625, 0.625, 0.1353], ["As", 0.875, 0.875, 0.1353], ["Ga", 1.0, 0.0015, 0.0897], ["Ga", 0.2388, 0.2623, 0.0907], ["Ga", 0.005, 0.4991, 0.0891], ["Ga", 0.2444, 0.7544, 0.0884], ["Ga", 0.5002, 0.0032, 0.0882], ["Ga", 0.7509, 0.2464, 0.0898], ["Ga", 0.5085, 0.4976, 0.0892], ["Ga", 0.7466, 0.751, 0.0891], ["As", 0.1475, 0.4027, 0.0435], ["As", 0.3671, 0.1354, 0.0475], ["As", 0.1249, 0.8847, 0.0419], ["As", 0.3896, 0.6377, 0.0478], ["As", 0.6371, 0.3713, 0.0426], ["As", 0.8796, 0.1268, 0.0437], ["As", 0.6416, 0.8901, 0.0403], ["As", 0.8735, 0.6257, 0.0465], ["Ga", 0.008, 0.2743, 0.0096], ["Ga", 0.2164, 0.0496, 0.0009], ["Ga", 0.9949, 0.7518, 0.001], ["Ga", 0.4162, 0.5381, 0.9812], ["Ga", 0.4929, 0.2539, 0.0013], ["Ga", 0.7989, 0.98, 0.9924], ["Ga", 0.5044, 0.7727, 0.0001], ["Ga", 0.7932, 0.4745, 0.9985], ["O", 0.7649, 0.0036, 0.7415], ["Sc", 0.4779, 0.9604, 0.8292], ["O", 0.0506, 0.3809, 0.7198], ["Sc", 0.0924, 0.9079, 0.6849], ["O", 0.7597, 0.3695, 0.6561], ["O", 0.6357, 0.4586, 0.5607], ["O", 0.0017, 0.2037, 0.7844], ["O", 0.1783, 0.474, 0.5562], ["O", 0.7623, 0.5308, 0.9453], ["O", 0.9265, 0.8661, 0.6683], ["Sc", 0.9031, 0.1172, 0.7394], ["O", 0.2848, 0.2799, 0.8077], ["Sc", 0.5445, 0.3365, 0.9133], ["O", 0.2455, 0.5708, 0.7017], ["O", 0.2735, 0.0487, 0.9453], ["O", 0.7295, 0.2386, 0.7327], ["O", 0.0474, 0.7125, 0.5614], ["O", 0.9813, 0.5683, 0.9019], ["Sc", 0.6706, 0.4399, 0.8267], ["O", 0.3232, 0.6051, 0.9415], ["O", 0.5311, 0.8363, 0.7875], ["O", 0.5536, 0.6388, 0.9687], ["Sc", 0.9732, 0.1166, 0.845], ["Sn", 0.1495, 0.1574, 0.9166], ["O", 0.4314, 0.5306, 0.5091], ["Sc", 0.5946, 0.6877, 0.6757], ["Sc", 0.6015, 0.3876, 0.7319], ["Sn", 0.4066, 0.8636, 0.7404], ["O", 0.1408, 0.7622, 0.8074], ["O", 0.6305, 0.8523, 0.642], ["O", 0.5637, 0.5691, 0.6287], ["O", 0.1005, 0.1601, 0.9803], ["O", 0.0733, 0.6175, 0.6428], ["O", 0.4225, 0.3931, 0.5796], ["O", 0.8608, 0.4964, 0.5667], ["O", 0.1097, 0.5894, 0.4651], ["Sn", 0.8935, 0.6498, 0.8568], ["O", 0.3788, 0.0931, 0.6378], ["O", 0.0414, 0.0066, 0.8993], ["Sc", 0.754, 0.6143, 0.7544], ["O", 0.3302, 0.9325, 0.5655], ["O", 0.9085, 0.0252, 0.5098], ["O", 0.0913, 0.6357, 0.9834], ["O", 0.687, 0.297, 0.5088], ["Sn", 0.9437, 0.8479, 0.5412], ["O", 0.8333, 0.9006, 0.5858], ["O", 0.2625, 0.3397, 0.496], ["Sc", 0.7226, 0.1499, 0.888], ["O", 0.3451, 0.9033, 0.8724], ["O", 0.4149, 0.9265, 0.4802], ["O", 0.7597, 0.4344, 0.7651], ["O", 0.713, 0.2933, 0.9261], ["Sn", 0.1291, 0.4666, 0.6729], ["O", 0.912, 0.3721, 0.9768], ["O", 0.0853, 0.9551, 0.5659], ["O", 0.5457, 0.053, 0.8775], ["O", 0.0611, 0.7352, 0.7273], ["O", 0.7766, 0.7453, 0.8939], ["Sn", 0.6152, 0.1057, 0.7336], ["O", 0.1819, 0.4412, 0.898], ["O", 0.2543, 0.7159, 0.5083], ["O", 0.3518, 0.6124, 0.8518], ["O", 0.0179, 0.9817, 0.7387], ["Sc", 0.2292, 0.0151, 0.6088], ["O", 0.8288, 0.0204, 0.8538], ["O", 0.5117, 0.9844, 0.706], ["O", 0.8152, 0.491, 0.8568], ["Sn", 0.3368, 0.2027, 0.6848], ["O", 0.0277, 0.8481, 0.4841], ["Sn", 0.3676, 0.7412, 0.9025], ["Sc", 0.0297, 0.5427, 0.5831], ["Sc", 0.7332, 0.5089, 0.6165], ["O", 0.5836, 0.9636, 0.5729], ["O", 0.2446, 0.9101, 0.7192], ["Sc", 0.2219, 0.7834, 0.5655], ["O", 0.7856, 0.6722, 0.6251], ["O", 0.4348, 0.8495, 0.9544], ["O", 0.9227, 0.1804, 0.5945], ["Sc", 0.0599, 0.2234, 0.6394], ["Sn", 0.6469, 0.6332, 0.9133], ["O", 0.9172, 0.201, 0.681], ["Sn", 0.6907, 0.8051, 0.5821], ["Sn", 0.7675, 0.4617, 0.5144], ["O", 0.0872, 0.9889, 0.8159], ["O", 0.1579, 0.185, 0.5792], ["O", 0.642, 0.6064, 0.8051], ["O", 0.8732, 0.5473, 0.7037], ["Sn", 0.4604, 0.0056, 0.5317], ["O", 0.227, 0.1869, 0.7325], ["O", 0.5151, 0.164, 0.9539], ["O", 0.4025, 0.3197, 0.8746], ["O", 0.3405, 0.9783, 0.7883], ["Sn", 0.0236, 0.1119, 0.5455], ["Sc", 0.8592, 0.3914, 0.9117], ["Sc", 0.1438, 0.3167, 0.7717], ["O", 0.3562, 0.7027, 0.7665], ["O", 0.029, 0.3973, 0.6265], ["Sn", 0.7831, 0.2047, 0.6352], ["Sc", 0.2847, 0.4457, 0.85], ["Sc", 0.766, 0.9061, 0.6856], ["O", 0.5925, 0.0921, 0.4766], ["O", 0.6703, 0.5771, 0.4769], ["Sc", 0.488, 0.6748, 0.8148], ["O", 0.6973, 0.0732, 0.6641], ["O", 0.5325, 0.1111, 0.7902], ["Sc", 0.5482, 0.016, 0.6349], ["Sc", 0.1894, 0.0328, 0.7652], ["O", 0.5341, 0.7412, 0.8787], ["O", 0.6238, 0.2711, 0.8506], ["O", 0.5169, 0.392, 0.7865], ["O", 0.1776, 0.4893, 0.7918], ["Sn", 0.1914, 0.6451, 0.7623], ["Sn", 0.5575, 0.292, 0.5563], ["O", 0.2347, 0.3203, 0.6541], ["O", 0.2036, 0.8438, 0.6329], ["O", 0.7651, 0.017, 0.9365], ["O", 0.7949, 0.7658, 0.5159], ["O", 0.1867, 0.7497, 0.9037], ["Sc", 0.9965, 0.8325, 0.7835], ["O", 0.9014, 0.4146, 0.4797], ["O", 0.9036, 0.8605, 0.9688], ["O", 0.7451, 0.7483, 0.7099], ["O", 0.1303, 0.0696, 0.6576], ["O", 0.4511, 0.3877, 0.9686], ["O", 0.5803, 0.4939, 0.8841], ["O", 0.4323, 0.7598, 0.6859], ["O", 0.1073, 0.1271, 0.4844], ["Sc", 0.9208, 0.6894, 0.6731], ["Sc", 0.4454, 0.018, 0.9279], ["O", 0.4254, 0.1793, 0.5427], ["Sc", 0.1539, 0.8777, 0.8609], ["Sc", 0.2468, 0.5312, 0.5016], ["Sc", 0.2697, 0.3177, 0.5593], ["O", 0.5695, 0.7123, 0.5537], ["Sn", 0.1411, 0.5894, 0.9268], ["Sn", 0.4619, 0.2519, 0.82], ["Sn", 0.8786, 0.9088, 0.9033], ["Sc", 0.2885, 0.7037, 0.6568], ["O", 0.3304, 0.6571, 0.5963], ["O", 0.8941, 0.2393, 0.8791], ["O", 0.9749, 0.8115, 0.8611], ["O", 0.6319, 0.1987, 0.6012], ["O", 0.609, 0.5537, 0.7155], ["O", 0.8847, 0.691, 0.7947], ["Sc", 0.8644, 0.3802, 0.7148], ["O", 0.4972, 0.2422, 0.7064], ["Sn", 0.4776, 0.5719, 0.5725]]}, "definitions": "The barrier for holes is the channel's valence edge less the insulator's, and that for electrons is the insulator's conduction edge less the channel's. By our own rule, the glass's valence edge passes over one filled level for every 20 anions, which in oxides usually puts it 0.2 to 0.7 eV under the highest, and with nitrogen can put it further. Its conduction edge passes over up to as many empty levels that are spread over fewer than ten atoms.", "notes_on_the_results": {"why_null": "Most of this design's stacks have no gap, so charge can cross their interfaces and pin the line-up. The mean barriers are left null, as are those of each stack with no gap."}, "run_times": ["r²SCAN and HSE06 on the channel's crystal in our DFT code (8 atoms): 46 s on 16 vCPUs (Intel Xeon).", "melt, quench and vibrations of the glass with PET-MAD, 6 runs (108 atoms): 2,103 to 2,204 s each on 4 vCPUs (AMD EPYC).", "r²SCAN relaxation of the glass in our DFT code, 6 runs (108 atoms): 97 to 537 s each on 16 vCPUs (AMD EPYC).", "levels of the glass in our DFT code, once with HSE06 and twice with dielectric-dependent PBE0, 6 runs (108 atoms): 332 to 601 s each on 16 vCPUs (AMD EPYC, Intel Xeon).", "melt and quench of the insulator on the channel with PET-MAD, 10 runs (235 atoms): 562 to 1,365 s each on 16 vCPUs (AMD EPYC, Intel Xeon).", "r²SCAN relaxation of the stack in our DFT code, 10 runs (235 atoms): 255 to 679 s each on 16 vCPUs (AMD EPYC, Intel Xeon)."]}